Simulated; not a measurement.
{"formula": "Lu2ThS3", "space_group": "P-3m1", "property": "relaxed structure and formation energy", "method": {"name": "r²SCAN", "program": "our DFT code", "known_error": "On compounds other than oxides and halides in our tests, it missed measured formation enthalpies by 0.06 eV per atom and volumes by 1.6% on average. Its competing phases and elements may have used any of our builds. Put on one zero, their energies agreed within 0.13 meV per atom in nine of ten, but about one magnetic run in fifty ended in another state."}, "notes": ["A learned potential took the relaxation's first steps, and DFT finished it. No distortion of lower symmetry was looked for, except any that an order of spins or orbitals brings, so the crystal may be unstable against one.", "The values with spin–orbit coupling rest on a further run, with no atom moved. All the others leave it out. In our tests on ThN and ThTe, the coupling raised the formation energy by 0.01 eV per atom in our DFT code, but by 0.06 and 0.03 in VASP.", "The hull is built from a list of measured and predicted phases of these elements, in the same method. Most of those were relaxed by a learned potential and then loosely by DFT, which in a few left the potential's cell as it was.", "In our tests the cohesive energies of Th to Cm missed by up to 1 eV per atom.", "The states at the Fermi level are averaged over about 0.1 eV.", "A label such as S1 counts that element's sites, in the structure's order.", "The formation energy is relative to hcp Lu (ferromagnetic in r²SCAN, unlike the real metal; the moments lower that metal by about 25 meV per Lu atom), fcc Th and orthorhombic S₈.", "Our list of phases has no other structure of this formula, so none was compared.", "Thorium has no stable isotope, so this crystal is radioactive."], "values": {"formation_energy_eV_per_atom": -2.07, "energy_above_hull_meV_per_atom": 0, "cohesive_energy_eV_per_atom": 5.98, "band_gap_eV": 0.0, "states_at_fermi_level_per_eV_per_atom": 0.42, "unenhanced_sommerfeld_coefficient_mJ_per_K2_per_mol_of_atoms": 1.0, "density_g_per_cm3": 9.05, "volume_Å3_per_atom": 20.73, "magnetic_order": "none", "formation_energy_with_spin_orbit_eV_per_atom": -2.06, "band_gap_with_spin_orbit_eV": 0.0, "states_at_fermi_level_with_spin_orbit_per_eV_per_atom": 0.43, "dimensions_of_bonding": 3, "is_polar": false, "nearest_neighbours_Å": {"Lu–S": 2.63, "Th–S": 2.9}, "neighbours": {"Lu": "6 S (3 at 2.63 and 3 at 2.73 Å) [LuS₆ octahedron]", "Th": "6 S at 2.90 Å and 6 Th at 3.81 Å [ThS₆ octahedron, angles 82 to 98°]", "S1": "6 Lu at 2.73 Å", "S2": "3 Lu at 2.63 Å and 3 Th at 2.90 Å"}, "shortest_distances_of_other_pairs_Å": {"Lu–Lu": 3.81, "Lu–Th": 3.99}, "lowest_mixture_of_other_formulas": [{"formula": "Lu3ThS4", "space_group": "R-3m", "share_of_atoms": 0.889, "formation_energy_eV_per_atom": -2.068, "structure_is_by_analogy": true}, {"formula": "ThS", "space_group": "Fm-3m", "share_of_atoms": 0.111, "formation_energy_eV_per_atom": -2.041, "structure_is_from": "the Materials Project"}], "energy_above_that_mixture_meV_per_atom": -5}, "structure": {"cell": {"a": 3.81, "c": 9.893}, "sites": [["Lu", "2d", "1/3", "2/3", 0.3364], ["Th", "1a", 0, 0, 0], ["S", "1b", 0, 0, 0.5], ["S", "2d", "1/3", "2/3", 0.8097]], "relaxed_in": "r²SCAN", "before_relaxation": {"source": "a guess, made by putting other elements into another crystal's structure, and relaxing or resizing it with learned potentials", "space_group": "P-3m1", "cell": {"a": 3.861, "c": 9.764}, "sites": [["Lu", "2d", "1/3", "2/3", 0.3385], ["Th", "1a", 0, 0, 0], ["S", "1b", 0, 0, 0.5], ["S", "2d", "1/3", "2/3", 0.8087]]}}, "notes_on_the_results": {"notes": ["Through its 6 S, Lu shares edges with 9 Lu and 3 Th, and corners with 3 Lu (Lu–S–Lu 180°) and 3 Th. Through its 6 S, Th shares edges with 6 Lu and 6 Th, and corners with 6 Lu.", "The relaxed crystal is itself among the listed phases, one built by analogy with a form of Ce₂ThS₃.", "No lower state came from starting with parallel or opposed spins."]}, "run_times": {"relaxation_and_ground_state": ["The learned potential PET-MAD, first guess at the structure, which DFT may not use (6 atoms): 11 s on 4 vCPUs (AMD EPYC).", "Our DFT code, r²SCAN single point, 9 runs: from 8 s (6 atoms, 72 k-points, spin-polarised) to 27 s (6 atoms, 845 k-points) on 4 vCPUs (Intel Xeon), summing to 2.1 min.", "Our DFT code, r²SCAN single point, 2 runs (12 atoms, 200 k-points, spin-polarised, light settings): 12 to 13 s each on 16 vCPUs (Intel Xeon).", "Our DFT code, r²SCAN relaxation (6 atoms, 400 k-points, 5 steps): 11 s on 4 vCPUs (Intel Xeon).", "Our DFT code, r²SCAN single point with band energies (6 atoms, 400 k-points, bands at 235 k-points): 24 s on 4 vCPUs (Intel Xeon).", "Our DFT code, r²SCAN single point with density of states (6 atoms, 144 k-points, 1,152-point k-mesh for the density of states): 21 s on 4 vCPUs (Intel Xeon).", "Our DFT code, r²SCAN+SOC single point with density of states (6 atoms, 144 k-points, 1,152-point k-mesh for the density of states): 15 s on 16 vCPUs (Intel Xeon).", "Together these used 23 vCPU-minutes."]}}